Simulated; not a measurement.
{"formula": "MgZn2S3", "space_group": "Imm2", "property": "band gap under pressure", "method": {"name": "r²SCAN, from cells of slightly less and more volume with the shape and atoms relaxed, at 0 K", "program": "dft", "known_error": "In our tests of r²SCAN on nine mostly stiff crystals without moments, the gap's dE/d ln V was on average 1.0 eV from the measured one and its dE/dP 7 meV per GPa, though a soft crystal's error per GPa can be many times that."}, "notes": ["The remaining notes are on the crystal's structure and ground state.", "The gap in r²SCAN is typically 20 to 30% too narrow, by our tests."], "structure": {"cell": {"a": 3.869, "b": 11.63, "c": 5.489}, "sites": [["Mg", "2a", 0, 0, 0], ["Zn", "4d", 0, 0.3315, 0.001], ["S", "2b", 0, 0.5, 0.2335], ["S", "4d", 0, 0.1716, 0.2585]], "relaxed_in": "r²SCAN", "starting_structure": "a calculated one from the Alexandria database"}, "values": {"gap_slope_with_pressure_meV_per_GPa": 63.8, "gap_slope_with_log_volume_eV": -4.57, "least_direct_gap_slope_with_log_volume_eV": -4.57, "hydrostatic_bulk_modulus_GPa": 71.5}, "ground_state": {"method": "r²SCAN", "program": "dft", "energy_above_hull_meV_per_atom": 21, "band_gap_eV": 3.1, "magnetic_order": "none"}, "notes_on_the_results": {"notes": ["With 2% less and more volume (steps of 0.02 in ln V), and the shape and atoms relaxed, the pressure changes by +1.49 and −1.37 GPa, which is a bulk modulus of 71.5 GPa. Each 1% of volume changes a by 0.35%, b by 0.34% and c by 0.32%.", "The r²SCAN gap changes by +92 meV when squeezed and by −91 meV when stretched, so dE/d ln V is −4.57 eV and dE/dP is 63.8 meV per GPa.", "The gap stays direct, so the least direct gap has nearly the same slope."]}, "run_times": {"this_property": ["r²SCAN relaxation in a fixed cell, 6 runs (6 atoms, 320 k-points): from 16 s (1 step) to 33 s (4 steps) on 4 vCPUs (AMD EPYC), summing to 2.3 min.", "r²SCAN single point with band energies, 3 runs (6 atoms, bands at 45 k-points): from 10 s (72 k-points) to 10 s (64 k-points) on 4 vCPUs (AMD EPYC), summing to 30 s.", "Together these used 11 vCPU-minutes."]}}